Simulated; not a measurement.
{"formula": "Co2Al5", "space_group": "P6_3/mmc", "property": "relaxed structure and ground state", "method": {"name": "OFR2", "program": "VASP 6.6.1", "in_general": "The crystal is relaxed with density functional theory in VASP, a plane-wave PAW code, using OFR2, a meta-GGA functional that takes the density's Laplacian in place of the orbitals' kinetic energy, with spin. DFT starts from a learned potential's guess (PET-MAD or PET-OMat) where that lies near the starting structure, and from the starting structure too where the guess goes far. A few collinear magnetic orders are tried wherever a moment survives, and the relaxation keeps the starting symmetry unless such an order lowers it. All this is at 0 K, for perfectly ordered crystals, without zero-point energy, spin–orbit coupling, a Hubbard U or long-range dispersion forces. VASP gives the energies, forces and stresses, and our own optimiser moves the atoms and the cell, with the stress corrected for the finite cutoff. In our tests 14 of 17 magnets with up to four atoms gave a result, for 4 to 38 core-hours each, and most larger ones hadn't after three hours on 16 CPUs. Its stress missed its energy's slope by enough to move the volumes of elemental H, Mn and Fe by 4 to 5%, and its forces on Zr were noisy by up to 0.08 eV/Å. Two elements that it doesn't take here converged in it to energies that seem too low by over 0.1 eV per atom, and a compound could do the same.", "caveats": ["In our tests this functional took one or more elements, which it isn't run on, to energies that seem too low by over 0.1 eV per atom. A compound could do the same."]}, "values": {"volume_Å3_per_atom": 13.43, "density_g_per_cm3": 4.47, "formation_energy_eV_per_atom": -0.454, "band_gap_eV": 0.0, "magnetic_order": "none"}, "structure": {"cell": {"a": 7.604, "c": 7.508}, "sites": [["Co", "2c", "1/3", "2/3", 0.25], ["Co", "6h", 0.873, 0.746, 0.25], ["Al", "2a", 0, 0, 0], ["Al", "6h", 0.5315, 0.063, 0.25], ["Al", "12k", 0.1937, 0.3874, 0.061]], "relaxed_in": "OFR2", "starting_structure": "a measured one from the Crystallography Open Database", "before_relaxation": {"space_group": "P6_3/mmc", "cell": {"a": 7.656, "c": 7.539}, "sites": [["Co", "2c", "1/3", "2/3", 0.25], ["Co", "6h", 0.872, 0.744, 0.25], ["Al", "2a", 0, 0, 0], ["Al", "6h", 0.533, 0.066, 0.25], ["Al", "12k", 0.196, 0.392, 0.061]]}}, "measured": ["Measured at an unlisted temperature: a = 7.656 Å and c = 7.539 Å (Bradley and Cheng, Zeitschrift für Kristallographie, 1938; COD 1010445). Cells that old were often given in kX units, and so may be 0.2% too short. The relaxed volume is 1.8% smaller. In the measured cell, the relaxed fractional coordinates put every atom within 0.03 Å of its measured place."], "notes_on_the_results": {"notes": ["Relaxed Co₂Al₅: space group P6_3/mmc, 28 atoms in the primitive cell, 13.43 Å³ per atom, 4.47 g/cm³", "Neighbours: Co1 has 9 Al (6 at 2.32 and 3 at 2.61 Å). Co2 has 10 Al at 2.39 to 2.66 Å and 2 Co at 2.90 Å [icosahedron]. Al1 has 6 Co at 2.51 Å and 6 Al at 2.59 Å [icosahedron]. Al2 has 3 Co (2 at 2.39 and 1 at 2.61 Å) and 10 Al (4 at 2.72, 4 at 2.95 and 2 at 3.08 Å). Al3 has 4 Co (1 at 2.32, 1 at 2.50 and 2 at 2.66 Å) and 8 Al at 2.59 to 2.95 Å.", "Formation energy: −0.454 eV per atom, from ferromagnetic hcp Co (space group P6_3/mmc) and fcc Al (space group Fm-3m).", "Magnetism: no moments. No lower state came from starting with parallel or opposed spins.", "Band gap (OFR2): none, so it is a metal. The density of states at the Fermi level, averaged over about 0.1 eV, is 0.12 per eV per atom."]}, "run_times": {"this_calculation": ["The learned potential PET-OMat, first guess at the structure, which DFT may not use (28 atoms): 12 s on 4 vCPUs (AMD EPYC).", "VASP, OFR2 single point, 3 runs (28 atoms, light settings): from 12 min (5×5×5 k-mesh) to 15 min (150 k-points) on 4 vCPUs, summing to 41 min.", "VASP, OFR2 single point, 6 runs: from 6.9 min (28 atoms, 5×5×5 k-mesh, spin-polarised, light settings) to 49 min (56 atoms, 75 k-points, spin-polarised, light settings) on 16 vCPUs, summing to 1.9 h.", "The learned potential PET-OMat, finite-difference Hessian to precondition DFT's relaxation, 2 runs (28 atoms): 9 to 10 s each on 4 vCPUs.", "VASP, OFR2 relaxation, 2 runs (28 atoms, 3 steps): 17 min (4×4×4 k-mesh) and 24 min (162 k-points) on 16 vCPUs (AMD EPYC).", "VASP, OFR2 single point, with its SCF unconverged, 2 runs (28 atoms, 5×5×5 k-mesh, spin-polarised, light settings): 70 to 92 min each on 16 vCPUs (Intel Xeon).", "VASP, check of an input that wasn't run, unfinished: 2 s on 16 vCPUs (Intel Xeon).", "VASP, OFR2 single point with band energies (28 atoms, 150 k-points, bands at 56 k-points): 19 min on 16 vCPUs (AMD EPYC).", "Together these used 92 vCPU-hours."]}}